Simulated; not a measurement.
{"formula": "V2Rh3Pt3", "space_group": "P-6m2", "property": "optical response and colour of a metal", "method": {"name": "r²SCAN", "program": "dft", "known_error": "In our tests on 21 metals, its reflectance near 633 nm missed the measured one by 4 percentage points in the median, but by 19 to 28 in copper, TiN and AuAl₂, and in an earlier test by 38 in VN."}, "notes": ["The spectrum is that of independent particles, without local fields or spin–orbit coupling. The free electrons' damping isn't calculated, but taken as 0.1 eV. The transitions between bands are smeared by 0.1 eV, and their lifetimes, which would smooth peaks and dips, are left out.", "A reflectance is a flat surface's at normal incidence, and the colour is that of its mirror reflection in daylight. They and ε are means over polarisations. The film is free-standing and has that mean ε, and the sunlight is AM1.5G. The sphere is far smaller than the wavelength, and a value for a range is a mean over photon energy.", "These are the figures of the magnetic order that is given, and can change much with that order. The plasma energy and colour can be far off if the moments are false.", "The lowest plasmon is taken as the first energy at which ε₁ rises through zero with an ε₂ under 2, or under 5 if that zero is sharp.", "The remaining notes are on the crystal's structure and ground state.", "r²SCAN can give a metal moments that are too large, or that the real one lacks, and can choose the wrong order."], "caution": "The crystal's structure or ground state is in some doubt; see the notes after the results.", "values": {"unscreened_plasma_energy_of_free_electrons_eV": 3.68, "least_unscreened_plasma_energy_over_polarisations_eV": 3.56, "polarisation_of_plasmon_and_onset": "none, as they are those of the mean ε", "lowest_plasmon_eV": null, "interband_onset_eV": null, "reflectance_percent": {"450 nm": 71, "550 nm": 71, "633 nm": 68, "650 nm": 67}, "permittivity_at_633_nm": {"ε1": 5.6, "ε2": 60}, "interband_ε2": {"0.5 eV": 87, "0.75 eV": 59, "1 eV": 45, "1.25 eV": 49, "1.5 eV": 52, "2 eV": 60, "3 eV": 24, "5 eV": 7.0}, "colour_CIELAB": {"L*": 87, "a*": -1, "b*": -1, "C*": 1}, "sunlight_absorbed_by_an_opaque_piece_percent": 32, "daylight_through_a_10_nm_film_percent": 6, "width_of_hyperbolic_range_eV": 0.0, "absorption_of_a_small_sphere_in_water_um2_per_um3": {"400 to 700 nm": 6.3, "700 to 1350 nm": 2.4}, "mean_interband_ε2_from_800_to_2500_nm": 55}, "structure": {"cell": {"a": 5.464, "c": 4.342}, "sites": [["V", "1a", 0, 0, 0], ["V", "1d", "1/3", "2/3", 0.5], ["Rh", "3j", 0.4975, 0.5025, 0], ["Pt", "3k", 0.8342, 0.1658, 0.5]], "relaxed_in": "r²SCAN", "starting_structure": "a calculated one from the Open Quantum Materials Database"}, "ground_state": {"method": "r²SCAN", "program": "dft", "energy_above_hull_meV_per_atom": 18, "magnetic_order": "ferrimagnetic", "kind_of_order_is_decided_in_this_method": false}, "notes_on_the_results": {"notes": ["The free electrons' plasma energy is 3.68 eV (3.6 across c and 3.9 along c). The mean ε₁ first rises through zero at 0.75 eV, but with an ε₂ of 62 that is too damped to count as a plasmon. The mean ε has no plasmon up to 24 eV.", "Up to 8 eV, the mean ε₂ of the transitions between bands has a local peak of 59 at 2.0 eV. It is already over 1 at 0.3 eV, the lowest energy that is looked at, so no onset is given.", "At 633 nm, depending on the polarisation, it reflects 68% across c and 70% along c, a contrast of 2 points.", "The absorption of a small sphere of it in water has no strong, clear peak between 0.5 and 5 eV, but rises to 62 μm² per μm³ by 5 eV. The sphere's plasmon needs ε₁ near −3.5 and a small ε₂.", "From 0.57 eV to 0.77 eV, ε₁ is negative for one polarisation and positive for another. But to count as hyperbolic it has to be larger in size than ε₂ in both, and no such range is 0.05 eV wide. Within that stretch it comes nearest at 0.76 eV, where ε is 2.0 + 65i across c and −1.4 + 53i along c.", "The remaining notes are on the crystal's structure and ground state.", "Another structure of this formula, one from OQMD in space group Pm, lies 17 meV per atom below the crystal.", "The magnetic order is undecided, since the lowest states are too close to rank with confidence."]}, "run_times": {"this_property": ["r²SCAN single point with independent-particle optics (8 atoms, 972 k-points, 143 bands, k·p interpolation between the k-points, spin-polarised): 5.5 min on 4 vCPUs (Intel Xeon)."]}}